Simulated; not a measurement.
{"formula": "Eu5Ru2O12", "space_group": "C2/m", "property": "refractive index and optical absorption", "method": {"name": "r²SCAN by independent particles, moved to HSE06's gap, without excitons, local fields, phonons or spin–orbit coupling", "program": "dft", "known_error": "We have no test on magnets, and in our tests on 54 other crystals with direct gaps over 1.2 eV, it missed the refractive index measured below the gap by 3% on average."}, "notes": ["Spin–orbit coupling, which is left out, splits a partly filled f shell, and may change the gap and this spectrum markedly.", "The onsets share the error of HSE06's gap. In our one test on a magnet of a 4d or 5d metal HSE06's gap was about 2 eV wider than the measured one, and in 44 magnetic insulators of 3d metals it missed by 0.7 eV on average.", "The remaining notes are on the crystal's structure and ground state.", "r²SCAN puts Eu's filled 4f levels too high, which narrows the gap of a compound of divalent Eu or closes it, and its volume can be 5% too small. It also binds trivalent Eu too weakly, by about 0.6 eV for each Eu atom beyond its usual error, in our test against measurement.", "Beside the open 4f shell of trivalent Ce, Eu or Yb, the gap in r²SCAN usually opens at the 4f levels, and was 4 to 8 times too narrow in our tests on five oxides.", "r²SCAN can choose the wrong magnetic order, or give one to a crystal that really has none."], "caution": "Some of these results are doubtful; see the notes after them.", "structure": {"cell": {"a": 12.561, "b": 5.849, "c": 7.495, "beta": 107.53}, "sites": [["Eu", "2a", 0, 0, 0], ["Eu", "4i", 0.3061, 0, 0.1427], ["Eu", "4i", 0.3112, 0, 0.6693], ["Ru", "4h", 0, 0.2357, 0.5], ["O", "4i", 0.0006, 0, 0.6878], ["O", "4i", 0.4993, 0, 0.3248], ["O", "8j", 0.1542, 0.2503, 0.0761], ["O", "8j", 0.1605, 0.2573, 0.5797]], "relaxed_in": "r²SCAN", "starting_structure": "a calculated one from the Open Quantum Materials Database"}, "values": {"refractive_index_at_long_wavelengths": 2.42, "electronic_permittivity": 5.85, "refractive_index_at_589_nm": 3.01, "refractive_index_at_589_nm_by_polarisation": {"at 41° from c": 2.7, "at 41° from b": 3.11, "nearly perpendicular to the bc plane": 3.21}, "birefringence_at_long_wavelengths": 0.238, "birefringence_at_589_nm": 0.513, "abbe_number": null, "onset_of_direct_absorption_at_1_per_μm_eV": 2.12, "onset_above_band_gap_eV": 0.02, "onset_of_direct_absorption_at_10_per_μm_eV": 2.25, "direct_absorption_at_589_nm_per_μm": 0.58, "efficiency_of_an_ideal_solar_cell_0.5_μm_thick_by_direct_absorption_percent": 20.0}, "ground_state": {"method": "r²SCAN", "program": "dft", "energy_above_hull_meV_per_atom": 0, "magnetic_order": "antiferromagnetic"}, "notes_on_the_results": {"notes": ["Every transition is moved up by 1.82 eV, which makes the least direct gap 2.10 eV, as in HSE06. That is also its band gap.", "The transition across r²SCAN's least direct gap is forbidden or nearly so: its Kane energy 2|p|²/m is under 0.01 eV. No transition at that point up to 3.0 eV higher has a mean Kane energy of 1 eV.", "Some polarisation reaches 1 per μm at 2.10 eV, and at 2.26 eV all of them do, a spread of 0.16 eV. The first polarisation lies at 21° from c and the last at 9° from b, 79° apart.", "Up to 9 eV, the mean ε₂, smoothed, has peaks of 5.3 at 2.4 eV, 4.7 at 3.3 eV, 3.6 at 4.9 eV and 5.5 at 8.7 eV.", "Light of 589 nm lies above the direct gap, so the index there is the real part of a complex one, which we haven't tested and which can change fast with the wavelength. The mean index doesn't rise from 656 nm to 486, where it is 2.73 and 2.36, so it has no Abbe number.", "Sunlight (AM1.5G) offers 12.5 mA/cm² above the band gap of 2.10 eV, of which a film 500 nm thick on a mirror, with no reflection at its front, absorbs 12.1. With only the radiative loss of a perfect absorber with that gap, a film's efficiency would be 20.0%. That is as uncertain as the absorption near the edge.", "The shift exceeds the gap that it corrects, so the strength of the absorption near the edge is uncertain. Where that absorption is strong, the index is uncertain too, even at long wavelengths. In a magnet one shift for all transitions is crude, and those within an ion's own shell, which colour many such crystals, are missing. Its magnetic order, with its orbitals, has less symmetry than the given structure, and so adds to any difference between polarisations. Domains, or warmth, would average that part out. r²SCAN misplaces the f levels of Eu, so the transitions from or to them are unreliable.", "HSE06 can hold up moments and open a false gap in a compound of a 4d or 5d metal that is really a metal, as many ruthenates and molybdates are.", "The remaining notes are on the crystal's structure and ground state.", "Its Eu has a moment of about 6 μB, which marks it as trivalent, or nearly so. The real trivalent ion has no moment in its ground state, since its orbital moment, which is left out here, cancels its spin. r²SCAN also puts its one empty majority-spin 4f level at or just above the Fermi level, which closes any real gap or makes it far too narrow.", "In its magnetic order, a distortion strains the crystal by up to 0.7% and shifts atoms by up to 0.03 Å, which is averaged out in the structure that is given.", "The ground state leaves out spin–orbit coupling, which is strong on Ru, and can change or remove the moments, and with them the order and any gap."]}, "run_times": {"this_property": ["HSE06 single point with band energies (38 atoms, 18 k-points, bands at 8 k-points, spin-polarised): 2.4 min on 32 vCPUs (AMD EPYC).", "r²SCAN single point with independent-particle optics (38 atoms, 120 k-points, 253 empty bands, spin-polarised): 81 min on 32 vCPUs (Intel Xeon).", "r²SCAN single point with independent-particle optics (38 atoms, 120 k-points, 1 k-point for the optics, 184 empty bands, spin-polarised): 9.8 min on 16 vCPUs (AMD EPYC).", "Together these used 47 vCPU-hours."]}}